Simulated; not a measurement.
{"series": "The ions of MoCp₃₋ₙ(NH2)ₙ, in the gas", "what_changes": "the number of Cp ligands that NH2 replaces, n", "about": "These values are gathered from the members' own records, and the series may have further members that aren't given here. A pair of members is compared in the methods that have both. The methods disagree on it if two put it in opposite orders, each by more than any stated margin, and it's otherwise too close to tell if one is within that margin. Signs are counted likewise. A percentage is null where the mean size is within the margin. Agreement between methods doesn't show that they're right.", "quantities": [{"quantity": "the vertical ionisation energy, in eV", "methods_and_checks": ["Single points in PySCF, in a triple-zeta basis with diffuse functions (quadruple zeta for CCSD(T)), on ωB97X-D3(BJ) structures, with a shared spin–orbit shift and, unless the value is vertical, zero-point energy. A member may never have been made. The check that follows covers only the members that are marked as within it. On 24 measured vertical ionisation energies of transition metals' compounds (d⁰ and d¹⁰ halides and oxides, metallocenes and two carbonyls), ωB97M-V is off by a mean of 0.22 eV (2.3%), which passes the limit of 5% that was set beforehand, as do its trends."], "members": [{"member": "MoCp2(NH2)", "ωB97M-V": 5.27, "PBE0-D3(BJ)": 5.27, "r²SCAN-D4": 5.24, "B2GP-PLYP-D3(BJ)": 5.07}, {"member": "MoCp(NH2)2", "note": "In the reference determinant of CCSD(T), MoCp(NH2)2⁺ at the neutral's structure is a mixture of spins (⟨S²⟩ is 2.27, against 2.00 for a pure triplet), which makes CCSD(T) and B2GP-PLYP-D3(BJ) less sure. The doublet of MoCp(NH2)2 lies too close to its quartet to be sure of its spin. Its own record has more doubts.", "ωB97M-V": 6.34, "PBE0-D3(BJ)": 6.22, "r²SCAN-D4": 6.1, "B2GP-PLYP-D3(BJ)": 6.27, "CCSD(T)": 6.16}, {"member": "Mo(NH2)3", "ωB97M-V": 8.08, "PBE0-D3(BJ)": 8.07, "r²SCAN-D4": 7.98, "B2GP-PLYP-D3(BJ)": 8.05, "CCSD(T)": 8.17}], "agreement": {"margin": 0.05, "all methods": {"on_each_member's_sign": {"agree": 3, "disagree": 0}, "on_each_pair's_order": {"agree": 3, "disagree": 0}}, "PBE0-D3(BJ) against ωB97M-V": {"on_each_member's_sign": {"agree": 3, "disagree": 0}, "on_each_pair's_order": {"agree": 3, "disagree": 0}, "mean_difference": -0.0433, "mean_absolute_difference_as_percent_of_the_mean_size": 0.7, "mean_absolute_difference_in_changes_between_members_as_percent_of_their_mean_size": 4.3}, "r²SCAN-D4 against ωB97M-V": {"on_each_member's_sign": {"agree": 3, "disagree": 0}, "on_each_pair's_order": {"agree": 3, "disagree": 0}, "mean_difference": -0.123, "mean_absolute_difference_as_percent_of_the_mean_size": 1.9, "mean_absolute_difference_in_changes_between_members_as_percent_of_their_mean_size": 7.5}, "B2GP-PLYP-D3(BJ) against ωB97M-V": {"on_each_member's_sign": {"agree": 3, "disagree": 0}, "on_each_pair's_order": {"agree": 3, "disagree": 0}, "mean_difference": -0.1, "mean_absolute_difference_as_percent_of_the_mean_size": 1.5, "mean_absolute_difference_in_changes_between_members_as_percent_of_their_mean_size": 6.0}, "CCSD(T) against ωB97M-V": {"on_each_member's_sign": {"agree": 2, "disagree": 0}, "on_each_pair's_order": {"agree": 1, "disagree": 0}, "mean_difference": -0.045, "mean_absolute_difference_as_percent_of_the_mean_size": 1.9, "mean_absolute_difference_in_changes_between_members_as_percent_of_their_mean_size": 15.5}}}, {"quantity": "the adiabatic ionisation energy, in eV", "methods_and_checks": ["Single points in PySCF, in a triple-zeta basis with diffuse functions (quadruple zeta for CCSD(T)), on ωB97X-D3(BJ) structures, with a shared spin–orbit shift and, unless the value is vertical, zero-point energy. A member may never have been made. Each ion has the lowest form that any start reached. Other isomers weren't searched for, and may lie lower. The check that follows covers only the members that are marked as within it. On 23 measured adiabatic ionisation energies of transition metals' compounds (small oxides, carbonyls, Cp compounds and three monofluorides), ωB97M-V is off by a mean of 0.22 eV (2.9%), which passes the limit of 5% that was set beforehand, as do its trends."], "members": [{"member": "MoCp2(NH2)", "ωB97M-V": 5.18, "PBE0-D3(BJ)": 5.17, "r²SCAN-D4": 5.18, "B2GP-PLYP-D3(BJ)": 4.99}, {"member": "MoCp(NH2)2", "note": "The doublet of MoCp(NH2)2 lies too close to its quartet to be sure of its spin. Its own record has more doubts.", "ωB97M-V": 5.99, "PBE0-D3(BJ)": 5.88, "r²SCAN-D4": 5.81, "B2GP-PLYP-D3(BJ)": 5.79, "CCSD(T)": 5.89}, {"member": "Mo(NH2)3", "ωB97M-V": 6.74, "PBE0-D3(BJ)": 6.67, "r²SCAN-D4": 6.5, "B2GP-PLYP-D3(BJ)": 6.61, "CCSD(T)": 6.73}], "agreement": {"margin": 0.05, "all methods": {"on_each_member's_sign": {"agree": 3, "disagree": 0}, "on_each_pair's_order": {"agree": 3, "disagree": 0}}, "PBE0-D3(BJ) against ωB97M-V": {"on_each_member's_sign": {"agree": 3, "disagree": 0}, "on_each_pair's_order": {"agree": 3, "disagree": 0}, "mean_difference": -0.0633, "mean_absolute_difference_as_percent_of_the_mean_size": 1.1, "mean_absolute_difference_in_changes_between_members_as_percent_of_their_mean_size": 6.4}, "r²SCAN-D4 against ωB97M-V": {"on_each_member's_sign": {"agree": 3, "disagree": 0}, "on_each_pair's_order": {"agree": 3, "disagree": 0}, "mean_difference": -0.14, "mean_absolute_difference_as_percent_of_the_mean_size": 2.3, "mean_absolute_difference_in_changes_between_members_as_percent_of_their_mean_size": 15.4}, "B2GP-PLYP-D3(BJ) against ωB97M-V": {"on_each_member's_sign": {"agree": 3, "disagree": 0}, "on_each_pair's_order": {"agree": 3, "disagree": 0}, "mean_difference": -0.173, "mean_absolute_difference_as_percent_of_the_mean_size": 2.9, "mean_absolute_difference_in_changes_between_members_as_percent_of_their_mean_size": 4.5}, "CCSD(T) against ωB97M-V": {"on_each_member's_sign": {"agree": 2, "disagree": 0}, "on_each_pair's_order": {"agree": 1, "disagree": 0}, "mean_difference": -0.055, "mean_absolute_difference_as_percent_of_the_mean_size": 0.9, "mean_absolute_difference_in_changes_between_members_as_percent_of_their_mean_size": 12.0}}}, {"quantity": "the adiabatic electron affinity, in eV", "methods_and_checks": ["Single points in PySCF, in a triple-zeta basis with diffuse functions (quadruple zeta for CCSD(T)), on ωB97X-D3(BJ) structures, with a shared spin–orbit shift and, unless the value is vertical, zero-point energy. A member may never have been made. Each ion has the lowest form that any start reached. Other isomers weren't searched for, and may lie lower. The check that follows covers only the members that are marked as within it. On 36 measured adiabatic electron affinities of transition metals' compounds (mostly oxides and carbonyls, with only two halides), ωB97M-V is off by a mean of 0.20 eV (9.8%), which passes the limit of 12% that was set beforehand, as do its trends."], "members": [{"member": "MoCp2(NH2)", "ωB97M-V": 0.54, "PBE0-D3(BJ)": 0.54, "r²SCAN-D4": 0.55, "B2GP-PLYP-D3(BJ)": 0.72}, {"member": "MoCp(NH2)2", "note": "The doublet of MoCp(NH2)2 lies too close to its quartet to be sure of its spin. Its own record has more doubts.", "ωB97M-V": 0.47, "PBE0-D3(BJ)": 0.31, "r²SCAN-D4": 0.32, "B2GP-PLYP-D3(BJ)": 0.48, "CCSD(T)": 0.55}, {"member": "Mo(NH2)3", "note": "In the reference determinant of CCSD(T), Mo(NH2)3⁻ is a mixture of spins (⟨S²⟩ is 2.49, against 2.00 for a pure triplet), which makes CCSD(T) and B2GP-PLYP-D3(BJ) less sure.", "ωB97M-V": 0.27, "PBE0-D3(BJ)": 0.19, "r²SCAN-D4": 0.25, "B2GP-PLYP-D3(BJ)": 0.15, "CCSD(T)": 0.38}], "agreement": {"margin": 0.05, "all methods": {"on_each_member's_sign": {"agree": 3, "disagree": 0}, "on_each_pair's_order": {"agree": 3, "disagree": 0}}, "PBE0-D3(BJ) against ωB97M-V": {"on_each_member's_sign": {"agree": 3, "disagree": 0}, "on_each_pair's_order": {"agree": 3, "disagree": 0}, "mean_difference": -0.08, "mean_absolute_difference_as_percent_of_the_mean_size": 18.8, "mean_absolute_difference_in_changes_between_members_as_percent_of_their_mean_size": 59.3}, "r²SCAN-D4 against ωB97M-V": {"on_each_member's_sign": {"agree": 3, "disagree": 0}, "on_each_pair's_order": {"agree": 3, "disagree": 0}, "mean_difference": -0.0533, "mean_absolute_difference_as_percent_of_the_mean_size": 14.1, "mean_absolute_difference_in_changes_between_members_as_percent_of_their_mean_size": 59.3}, "B2GP-PLYP-D3(BJ) against ωB97M-V": {"on_each_member's_sign": {"agree": 3, "disagree": 0}, "on_each_pair's_order": {"agree": 3, "disagree": 0}, "mean_difference": 0.0233, "mean_absolute_difference_as_percent_of_the_mean_size": 24.2, "mean_absolute_difference_in_changes_between_members_as_percent_of_their_mean_size": 111.1}, "CCSD(T) against ωB97M-V": {"on_each_member's_sign": {"agree": 2, "disagree": 0}, "on_each_pair's_order": {"agree": 1, "disagree": 0}, "mean_difference": 0.095, "mean_absolute_difference_as_percent_of_the_mean_size": 25.7, "mean_absolute_difference_in_changes_between_members_as_percent_of_their_mean_size": 15.0}}}, {"quantity": "the peak of the total cross section for ionisation by electrons, in Å²", "methods_and_checks": ["The binary-encounter-Bethe (BEB) model, on PySCF's Hartree–Fock orbitals with its threshold moved to DFT's ionisation energy, or on G₀W₀'s levels from ωB97X-D3(BJ). Both have core potentials beyond Ne. On 1 measured peak cross section of a transition metal's compound, BEB on Hartree–Fock's levels is off by 0.30 Å² (2.0%), but that is too few to judge."], "members": [{"member": "MoCp2(NH2)", "BEB on Hartree–Fock's levels": 30.4, "BEB on G₀W₀'s levels": 36.0}, {"member": "MoCp(NH2)2", "note": "The doublet of MoCp(NH2)2 lies too close to its quartet to be sure of its spin. ", "BEB on Hartree–Fock's levels": 21.1, "BEB on G₀W₀'s levels": 25.1}, {"member": "Mo(NH2)3", "BEB on Hartree–Fock's levels": 13.0, "BEB on G₀W₀'s levels": 15.5}], "agreement": {"BEB on G₀W₀'s levels against BEB on Hartree–Fock's levels": {"on_each_member's_sign": {"agree": 3, "disagree": 0}, "on_each_pair's_order": {"agree": 3, "disagree": 0}, "mean_difference": 4.03, "mean_absolute_difference_as_percent_of_the_mean_size": 18.8, "mean_absolute_difference_in_changes_between_members_as_percent_of_their_mean_size": 17.8}}}, {"quantity": "the mean static electronic polarisability, in Å³", "methods_and_checks": ["ωB97M-V without its VV10 term, in PySCF, with all electrons in x2c-TZVPPall and diffuse functions. The polarisability is the electronic part alone, from the dipole in small static fields. The check that follows covers only the members that are marked as within it. On 16 measured polarisabilities (of hydrides, halides, three metallocenes and OsO4), ωB97M-V is off by a mean of 0.31 Å³ (3.6%), which passes the limit of 6% that was set beforehand, as do its trends."], "members": [{"member": "MoCp2(NH2)", "ωB97M-V": 22.2}, {"member": "MoCp(NH2)2", "note": "The doublet of MoCp(NH2)2 lies too close to its quartet to be sure of its spin. ", "ωB97M-V": 17.1}, {"member": "Mo(NH2)3", "ωB97M-V": 11.0}]}]}